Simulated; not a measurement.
{"formula": "Zr4W2C3P3", "space_group": "C2/c", "property": "plasma frequency and Fermi velocity", "method": {"name": "r²SCAN", "program": "The DFT code and BoltzTraP2 26.3.1", "known_error": "In our tests on 28 metals, its plasma frequencies missed the measured ones by 13% in the median and were mostly too high, most of all in the magnets Fe and FeSn, at 1.7 and 2.6 times the measured."}, "notes": ["BoltzTraP2 interpolated the bands from 1214 irreducible k-points. The sums over the Fermi surface are at 300 K, without spin–orbit coupling. The plasma frequency is Drude's, unscreened. All electrons are taken to have one mean free path λ, which isn't calculated. Correlations that make electrons heavier are left out."], "values": {"plasma_frequency_eV": 2.76, "rms_fermi_velocity_1e5_m_per_s": 4.01, "resistivity_times_mean_free_path_1e-16_ohm_m2": 27.0, "lowest_plasma_frequency_eV": 2.52, "highest_plasma_frequency_eV": 2.97, "resistivity_times_mean_free_path_along_best_axis_1e-16_ohm_m2": 23.7, "resistivity_times_mean_free_path_along_worst_axis_1e-16_ohm_m2": 32.1}, "structure": {"cell": {"a": 10.044, "b": 5.815, "c": 12.353, "beta": 105.53}, "sites": [["Zr", "8f", 0.1192, 0.0784, 0.107], ["Zr", "8f", 0.212, 0.0859, 0.3929], ["W", "8f", 0.0602, 0.4124, 0.9131], ["C", "4c", 0.25, 0.25, 0], ["C", "8f", 0.0816, 0.2549, 0.5001], ["P", "4e", 0, 0.8802, 0.25], ["P", "8f", 0.1508, 0.4332, 0.2509]], "relaxed_in": "r²SCAN", "starting_structure": "a calculated one from the Open Quantum Materials Database"}, "ground_state": {"method": "r²SCAN", "program": "dft", "energy_above_hull_meV_per_atom": 95, "magnetic_order": "none"}, "notes_on_the_results": {"notes": ["The plasma frequency is 2.97 eV at 2° from the normal to the bc plane, 2.76 along b and 2.52 at 2° from c, with a root mean square of 2.76. On their own k-mesh, these sums have 0.26 states per eV and atom at the Fermi level.", "The resistivity times λ is 23.7 × 10⁻¹⁶ Ω m² at 3° from the normal to the bc plane, 26.6 along b and 32.1 at 3° from c, with a harmonic mean of 27.0."]}, "run_times": {"this_property": ["r²SCAN single point with band energies, 8 runs (24 atoms, 144 k-points): from 18 s (bands at 72 k-points) to 2.1 min (bands at 607 k-points) on 16 vCPUs, summing to 8.5 min.", "BoltzTraP2, band interpolation and Boltzmann transport, 4 runs (24 atoms): from 2 s (7 bands, 163 irreducible k-points) to 7 s (8 bands, 1,214 irreducible k-points) on 4 vCPUs (AMD EPYC), summing to 15 s.", "Together these used 2.3 vCPU-hours."]}}